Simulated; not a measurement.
{"formula": "La2RhZn", "space_group": "P2/m", "property": "relaxed structure and formation energy", "method": {"name": "r²SCAN", "program": "dft", "known_error": "On alloys and other crystals with few anions or none in our tests, it missed measured formation enthalpies by 0.05 eV per atom and volumes by 1.5% on average. Its competing phases and elements may have used any of our builds. Put on one zero, their energies agreed within 0.13 meV per atom in nine of ten, but about one magnetic run in fifty ended in another state."}, "notes": ["A learned potential took the relaxation's first steps, and DFT finished it. No distortion of lower symmetry was looked for, except any that an order of spins or orbitals brings, so the crystal may be unstable against one.", "The hull is built from a list of measured and predicted phases of these elements, in the same method. Most of those were relaxed by a learned potential and then loosely by DFT, which in a few left the potential's cell as it was.", "In our tests the cohesive energies of 22 transition metals missed by 0.4 eV per atom on average, and a compound carries its elements' errors in proportion.", "The states at the Fermi level are averaged over about 0.1 eV.", "The formation energy is relative to double hcp La, fcc Rh and hcp Zn."], "caution": "Some of these results are doubtful; see the notes after them.", "structure": {"cell": {"a": 3.829, "b": 3.759, "c": 7.034, "beta": 97.82}, "sites": [["La", "2m", 0.4179, 0, 0.2327], ["Rh", "1b", 0, 0.5, 0], ["Zn", "1f", 0, 0.5, 0.5]], "relaxed_in": "r²SCAN", "before_relaxation": {"source": "a calculated one from the Alexandria database", "space_group": "P2/m", "cell": {"a": 3.761, "b": 3.741, "c": 7.153, "beta": 95.65}, "sites": [["La", "2m", 0.441, 0, 0.2339], ["Rh", "1b", 0, 0.5, 0], ["Zn", "1f", 0, 0.5, 0.5]]}}, "values": {"formation_energy_eV_per_atom": -0.515, "energy_above_hull_meV_per_atom": 73, "cohesive_energy_eV_per_atom": 4.21, "band_gap_eV": 0.0, "states_at_fermi_level_per_eV_per_atom": 0.65, "unenhanced_sommerfeld_coefficient_mJ_per_K2_per_mol_of_atoms": 1.53, "density_g_per_cm3": 7.39, "volume_Å3_per_atom": 25.07, "magnetic_order": "none", "dimensions_of_bonding": 3, "is_polar": false, "nearest_neighbours_Å": {"La–Rh": 2.84, "La–Zn": 3.23}, "neighbours": {"La": "4 Rh (2 at 2.84 and 2 at 3.49 Å, the nearest two 83° apart), 4 Zn (2 at 3.23 and 2 at 3.30 Å) and 6 La at 3.42 to 3.83 Å", "Rh": "8 La (4 at 2.84 and 4 at 3.49 Å) and 2 Zn at 3.52 Å", "Zn": "8 La (4 at 3.23 and 4 at 3.30 Å) and 2 Rh at 3.52 Å"}, "shortest_distances_of_other_pairs_Å": {"Rh–Rh": 3.76, "Zn–Zn": 3.76}, "lowest_mixture_of_other_formulas": [{"formula": "LaZn2", "space_group": "Imma", "share_of_atoms": 0.375, "formation_energy_eV_per_atom": -0.4, "structure_is_from": "the Materials Project"}, {"formula": "La5Rh3", "space_group": "P-1", "share_of_atoms": 0.333, "formation_energy_eV_per_atom": -0.67, "structure_is_from": "Alexandria"}, {"formula": "La4Rh3", "space_group": "I-43d", "share_of_atoms": 0.292, "formation_energy_eV_per_atom": -0.736, "structure_is_from": "the Materials Project"}], "energy_above_that_mixture_meV_per_atom": 73}, "notes_on_the_results": {"notes": ["Another structure of this formula, one from Alexandria in space group P2_1/m, lies 52 meV per atom below the crystal. That structure has a formation energy of −0.566 eV per atom and 25.9 Å³ per atom, and is listed with 8 atoms in its primitive cell. On its own mesh of k-points, that structure's gap is zero in r²SCAN.", "No lower state came from starting with parallel or opposed spins."]}, "run_times": {"relaxation_and_ground_state": ["The learned potential PET-MAD, first guess at the structure, which DFT may not use (4 atoms): 9 s on 4 vCPUs (AMD EPYC).", "r²SCAN single point, 11 runs: from 10 s (4 atoms, 336 k-points, light settings) to 46 s (8 atoms, 168 k-points, spin-polarised, light settings) on 4 vCPUs (Intel Xeon), summing to 5.2 min.", "r²SCAN relaxation, 2 runs (4 atoms): 10 s (392 k-points, 7 steps) and 61 s (2,184 k-points, 6 steps) on 16 vCPUs (Intel Xeon).", "r²SCAN single point with band energies (4 atoms, 448 k-points, bands at 588 k-points): 4 s on 16 vCPUs (AMD EPYC).", "Together these used 42 vCPU-minutes."]}}